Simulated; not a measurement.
{"formula": "CaAuZn5", "space_group": "Pnma", "property": "electric field gradients and quadrupole couplings", "method": {"name": "r²SCAN", "program": "dft", "known_error": "These runs use's own PAW data, which differ from the ground state's."}, "notes": ["The gradients are for atoms at rest. Vzz is the tensor's principal value of largest size. A coupling is the size of eQVzz/h, for the isotope's tabulated quadrupole moment Q (Stone, IAEA, INDC(NDS)-0833, 2021). A site's number counts its element's sites in the structure's order.", "Spin–orbit coupling is left out, which can move the gradients at and beside Au. In our tests it moved some heavy elements' by next to nothing, and Bi's in Bi₂Se₃ by over half.", "At Ca, Zn1, Zn2, Zn3 and Zn4, a coarser mesh of k-points may change the gradient by up to a quarter, or by 0.04 × 10²¹ V/m² where it is small."], "values": {"sites": {"Ca": {"Vzz_1e21_V_per_m2": -0.75, "asymmetry": 0.75, "isotope": "43Ca", "quadrupole_coupling_size_MHz": 0.741, "highest_NQR_line_MHz": 0.149}, "Au": {"Vzz_1e21_V_per_m2": -10.3, "asymmetry": 0.26, "Vzz_axis": "at 26° to its shortest bond (to Zn)", "isotope": "197Au", "quadrupole_coupling_size_MHz": 136, "highest_NQR_line_MHz": 68.8}, "Zn1": {"Vzz_1e21_V_per_m2": -3.95, "asymmetry": 0.64, "isotope": "67Zn", "quadrupole_coupling_size_MHz": 11.7, "highest_NQR_line_MHz": 3.27}, "Zn2": {"Vzz_1e21_V_per_m2": -2.04, "asymmetry": 0.77, "isotope": "67Zn", "quadrupole_coupling_size_MHz": 6.01, "highest_NQR_line_MHz": 1.65}, "Zn3": {"Vzz_1e21_V_per_m2": -6.44, "asymmetry": 0.34, "isotope": "67Zn", "quadrupole_coupling_size_MHz": 19.0, "highest_NQR_line_MHz": 5.57}, "Zn4": {"Vzz_1e21_V_per_m2": -1.28, "asymmetry": 0.19, "isotope": "67Zn", "quadrupole_coupling_size_MHz": 3.77, "highest_NQR_line_MHz": 1.12}}}, "structure": {"cell": {"a": 8.337, "b": 5.134, "c": 10.724}, "sites": [["Ca", "4c", 0.2374, 0.25, 0.0635], ["Au", "4c", 0.3619, 0.25, 0.3639], ["Zn", "4c", 0.0902, 0.25, 0.5167], ["Zn", "4c", 0.1913, 0.25, 0.7518], ["Zn", "4c", 0.4447, 0.25, 0.5993], ["Zn", "8d", 0.06, 0.0082, 0.3114]], "relaxed_in": "r²SCAN", "starting_structure": "a guess, made by putting other elements into another crystal's structure, and relaxing or resizing it with learned potentials"}, "ground_state": {"method": "r²SCAN", "program": "dft", "energy_above_hull_meV_per_atom": 11, "magnetic_order": "none"}, "notes_on_the_results": {"notes": ["By Löwdin's projections in the DFT code, Au's d orbitals hold 9.73 electrons, and dxy + dx²−y² − (dxz + dyz)/2 − dz² is 0.00, with z along the axis of Vzz. These counts move charge from anions to cations, so they compare only between sites with like neighbours, and to about 0.03 electron. A positive imbalance makes Vzz more positive, but uneven p orbitals, which aren't counted, often outweigh it.", "The gradient at Au is less sure than the known error says. Those of linear gold(I) were 11 to 38% too small, and those of square-planar gold(III) up to 1.9 mm/s off, most of all where the measured one is near zero."]}, "run_times": {"this_property": ["r²SCAN single point with electric field gradients (28 atoms, 240 k-points): 60 s on 4 vCPUs (Intel Xeon).", "r²SCAN single point with electric field gradients on a coarser k-mesh as a check (28 atoms, 120 k-points): 55 s on 4 vCPUs (Intel Xeon).", "r²SCAN single point (28 atoms, 200 k-points): 2.6 min on 16 vCPUs (Intel Xeon).", "Together these used 49 vCPU-minutes."]}}